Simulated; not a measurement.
{"series": "Capture at the (-1/-2) level of defects on a site of Ge in rutile GeO₂", "what_changes": "the atom that is put in", "about": "These values are gathered from the members' own records, and the series may have further members that aren't given here. A pair of members is compared in the methods that have both. The methods disagree on it if two put it in opposite orders, each by more than any stated margin, and it's otherwise too close to tell if one is within that margin. Signs are counted likewise. A percentage is null where the mean size is within the margin. Agreement between methods doesn't show that they're right.", "quantities": [{"quantity": "the level above the valence band, in eV", "methods_and_checks": ["DFT, in supercells of 120 to 224 sites, with the screened hybrid HSE06, r²SCAN with 1/ε∞ of exact exchange (DD-r²SCAN), the middle-range hybrid HISS and plain r²SCAN. Each has its own band edges and its own curves, along the line between the two charges' minima. A small v is a vacancy. HSE06's levels passed their lab check, missing 55 measured ones, mostly in Si, Ge and GaN, by 0.13 eV on average (10% of the gap), while HISS's and r²SCAN's failed it. HSE06's differences within a host missed by 0.14 eV, nearly their own mean size, its only three in oxides were about 0.4 eV too shallow, and no gate oxide or silicon nitride was checked."], "members": [{"member": "Ni_Ge", "note": "Its own record has further notes.", "DD-r²SCAN": 2.42, "HISS": 2.51, "r²SCAN": 1.76}, {"member": "Cu_Ge", "HSE06": 2.47, "DD-r²SCAN": 3.06, "HISS": 2.76, "r²SCAN": 2.13}, {"member": "Zn_Ge", "DD-r²SCAN": 1.46, "HISS": 1.28, "r²SCAN": 0.6}, {"member": "Ag_Ge", "HSE06": 3.05, "DD-r²SCAN": 3.6, "HISS": 3.46, "r²SCAN": 2.43}, {"member": "Cd_Ge", "HSE06": 1.43, "DD-r²SCAN": 1.88, "HISS": 1.74, "r²SCAN": 0.91}, {"member": "Hg_Ge", "HSE06": 2.41, "DD-r²SCAN": 2.93, "HISS": 2.9, "r²SCAN": 1.76}]}, {"quantity": "the mean of the two charges' relaxation energies, in eV", "methods_and_checks": ["DFT, in supercells of 120 to 224 sites, with the screened hybrid HSE06, r²SCAN with 1/ε∞ of exact exchange (DD-r²SCAN), the middle-range hybrid HISS and plain r²SCAN. Each has its own band edges and its own curves, along the line between the two charges' minima. A small v is a vacancy. These missed their lab check: 20 in HSE06, mostly in GaN, were too large by 0.17 eV on average (53% of their mean), as an offset and not a factor, though changes within a host were good to 28%."], "members": [{"member": "Ni_Ge", "note": "Its own record has further notes.", "HSE06": 1.07, "HISS": 1.2, "r²SCAN": 0.92}, {"member": "Cu_Ge", "DD-r²SCAN": 0.94, "HISS": 0.96, "r²SCAN": 0.75}, {"member": "Zn_Ge", "HSE06": 0.72, "DD-r²SCAN": 0.76, "HISS": 0.8, "r²SCAN": 0.59}, {"member": "Ag_Ge", "HSE06": 0.91, "DD-r²SCAN": 0.97, "HISS": 1.02, "r²SCAN": 0.8}, {"member": "Cd_Ge", "HSE06": 0.75, "DD-r²SCAN": 0.79, "HISS": 0.84}, {"member": "Hg_Ge", "HSE06": 0.94, "HISS": 1.06, "r²SCAN": 0.83}]}, {"quantity": "the classical barrier to capturing an electron, in eV, where the level is in the gap and the curves give one under 2.5", "methods_and_checks": ["DFT, in supercells of 120 to 224 sites, with the screened hybrid HSE06, r²SCAN with 1/ε∞ of exact exchange (DD-r²SCAN), the middle-range hybrid HISS and plain r²SCAN. Each has its own band edges and its own curves, along the line between the two charges' minima. A small v is a vacancy. These missed their lab check: half of 16 in HSE06 were 0.12 to 2.3 eV where the measured activation energy is under 0.09, so a high one doesn't show that the real capture is slow."], "members": [{"member": "Ni_Ge", "note": "Its own record has further notes.", "HSE06": 0.05, "r²SCAN": 0.01}, {"member": "Cu_Ge", "note": "DD-r²SCAN's and HISS's rest on an extended curve.", "HSE06": 0.05, "r²SCAN": 0.05}, {"member": "Zn_Ge"}, {"member": "Ag_Ge", "note": "DD-r²SCAN's and HISS's rest on an extended curve.", "HSE06": 0.01, "DD-r²SCAN": 0.07, "HISS": 0.07}, {"member": "Cd_Ge"}, {"member": "Hg_Ge", "HSE06": 0.04, "r²SCAN": 0.0}]}, {"quantity": "the classical barrier to capturing a hole, in eV, where the level is in the gap and the curves give one under 2.5", "methods_and_checks": ["DFT, in supercells of 120 to 224 sites, with the screened hybrid HSE06, r²SCAN with 1/ε∞ of exact exchange (DD-r²SCAN), the middle-range hybrid HISS and plain r²SCAN. Each has its own band edges and its own curves, along the line between the two charges' minima. A small v is a vacancy. These missed their lab check: half of 16 in HSE06 were 0.12 to 2.3 eV where the measured activation energy is under 0.09, so a high one doesn't show that the real capture is slow."], "members": [{"member": "Ni_Ge", "note": "Its own record has further notes. HSE06's, DD-r²SCAN's and HISS's rest on an extended curve."}, {"member": "Cu_Ge"}, {"member": "Zn_Ge", "note": "HSE06's and r²SCAN's rest on an extended curve.", "HSE06": 0.04, "r²SCAN": 0.0}, {"member": "Ag_Ge"}, {"member": "Cd_Ge", "note": "DD-r²SCAN's, HISS's and r²SCAN's rest on an extended curve.", "r²SCAN": 0.03}, {"member": "Hg_Ge", "note": "HSE06's, DD-r²SCAN's and r²SCAN's rest on an extended curve."}]}]}